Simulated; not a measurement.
{"formula": "AcUZrS6", "space_group": "P-31c", "property": "band gap", "method": {"name": "HSE06, without phonons or spin–orbit coupling", "program": "dft", "known_error": "We have no test on such magnets, and in our tests on four magnetic dioxides of actinides HSE06 missed the measured gap by 0.3 eV on average."}, "notes": ["Whether the gap is direct is judged in the zone of the magnetic cell, which is twice as large as the crystal's primitive cell and folds its bands.", "Spin–orbit coupling, which is left out, splits a partly filled f shell, and may change this gap markedly.", "The remaining notes are on the crystal's structure and ground state.", "A partly filled 5f shell has several states in r²SCAN, and a calculation can end in one that is up to 0.1 eV per atom above the lowest, with another gap and another ranking of the magnetic orders.", "The ground state's moments on uranium are the spins alone, without the orbital moments that spin–orbit coupling brings. The real moments on uranium, and their order, may be quite different, or they may vanish.", "r²SCAN puts the filled 5f levels of uranium too high and the empty ones too low, so the real gap may be much wider than r²SCAN's.", "r²SCAN+rVV10 can choose the wrong magnetic order, or give one to a crystal that really has none."], "caution": "The crystal's structure or ground state is in some doubt; see the notes after the results.", "structure": {"cell": {"a": 6.697, "c": 12.55}, "sites": [["Ac", "2b", 0, 0, 0], ["U", "2c", "1/3", "2/3", 0.25], ["Zr", "2d", "2/3", "1/3", 0.25], ["S", "12i", 0.0055, 0.3749, 0.6318]], "relaxed_in": "r²SCAN+rVV10", "starting_structure": "a calculated one from the Alexandria database"}, "values": {"band_gap_eV": 2.51, "gap_type": "direct", "least_direct_gap_eV": 2.51, "band_gap_with_spin_orbit_eV": null}, "ground_state": {"method": "r²SCAN+rVV10", "program": "dft", "energy_above_hull_meV_per_atom": 92, "band_gap_eV": 1.23, "band_gap_with_spin_orbit_eV": 1.04, "magnetic_order": "antiferromagnetic"}, "notes_on_the_results": {"notes": ["HSE06 with spin–orbit coupling isn't set up here for magnets. The change that the coupling makes in r²SCAN+rVV10 would leave a gap of 2.33 eV, but what it does to this partly filled shell there needn't hold in HSE06.", "The remaining notes are on the crystal's structure and ground state.", "The ground state's band edges weren't searched for again with spin–orbit coupling, so its gap with that may be too wide."]}, "run_times": {"this_property": ["HSE06 single point with band energies, 2 runs (36 atoms, 4 k-points, bands at 3 k-points, spin-polarised): 6.7 to 6.8 min each on 32 vCPUs (AMD EPYC).", "PBEsol+U single point, 2 runs (36 atoms, 4 k-points, spin-polarised): 27 to 39 s each on 4 vCPUs (AMD EPYC).", "PBEsol+U single point (36 atoms, 4 k-points, spin-polarised): 1.8 min on 16 vCPUs (Intel Xeon).", "PBEsol+U search for the lowest filling of the orbitals (36 atoms, 4 k-points, spin-polarised, light settings): 25 s on 4 vCPUs (AMD EPYC).", "Together these used 7.8 vCPU-hours."]}}